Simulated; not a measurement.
{"formula": "Mg3Ag2Ga4", "space_group": "C2/m", "property": "plasma frequency and Fermi velocity", "method": {"name": "r²SCAN", "program": "The DFT code and BoltzTraP2 26.3.1", "known_error": "In our tests on 28 metals, its plasma frequencies missed the measured ones by 13% in the median and were mostly too high, most of all in the magnets Fe and FeSn, at 1.7 and 2.6 times the measured."}, "notes": ["BoltzTraP2 interpolated the bands from 2561 irreducible k-points. The sums over the Fermi surface are at 300 K, without spin–orbit coupling. The plasma frequency is Drude's, unscreened. All electrons are taken to have one mean free path λ, which isn't calculated. Correlations that make electrons heavier are left out."], "values": {"plasma_frequency_eV": 5.2, "rms_fermi_velocity_1e5_m_per_s": 8.24, "resistivity_times_mean_free_path_1e-16_ohm_m2": 16.1, "lowest_plasma_frequency_eV": 4.37, "highest_plasma_frequency_eV": 5.8, "resistivity_times_mean_free_path_along_best_axis_1e-16_ohm_m2": 13.5, "resistivity_times_mean_free_path_along_worst_axis_1e-16_ohm_m2": 22.0}, "structure": {"cell": {"a": 9.755, "b": 4.297, "c": 8.75, "beta": 115.03}, "sites": [["Mg", "2a", 0, 0, 0], ["Mg", "4i", 0.3174, 0, 0.3758], ["Ag", "4i", 0.411, 0, 0.7419], ["Ga", "4i", 0.0087, 0, 0.3598], ["Ga", "4i", 0.2509, 0, 0.9151]], "relaxed_in": "r²SCAN", "starting_structure": "a calculated one from the Alexandria database"}, "ground_state": {"method": "r²SCAN", "program": "dft", "energy_above_hull_meV_per_atom": 26, "magnetic_order": "none"}, "notes_on_the_results": {"notes": ["The plasma frequency is 5.80 eV along b, 5.33 at 6° from the normal to the ab plane and 4.37 at 6° from a, with a root mean square of 5.20. On their own k-mesh, these sums have 0.28 states per eV and atom at the Fermi level.", "The resistivity times λ is 13.5 × 10⁻¹⁶ Ω m² along b, 15.1 at 2° from the normal to the ab plane and 22.0 at 2° from a, with a harmonic mean of 16.1."]}, "run_times": {"this_property": ["r²SCAN single point with band energies, 8 runs (9 atoms, 288 k-points): from 11 s (bands at 134 k-points) to 31 s (bands at 1,281 k-points) on 16 vCPUs (AMD EPYC), summing to 2.6 min.", "BoltzTraP2, band interpolation and Boltzmann transport, 4 runs (9 atoms, 5 bands): from 11 s (134 irreducible k-points) to 58 s (2,561 irreducible k-points) on 4 vCPUs (AMD EPYC), summing to 1.7 min.", "Together these used 49 vCPU-minutes."]}}